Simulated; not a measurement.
{"formula": "CrHfN", "space_group": "P4/nmm", "property": "altermagnetism and spin splitting", "method": {"name": "r²SCAN", "program": "dft", "known_error": "Its classing of a given order agreed with a second analysis for all 137 antiferromagnets in our tests, so it is as sure as the calculated order and structure."}, "notes": ["In the calculated order, spins are opposed in all of the Cr–Cr pairs at 2.53 Å and in none at 3.13 Å. The real crystal's pattern can be another.", "The values leave out spin–orbit coupling.", "The remaining notes are on the crystal's structure and ground state.", "r²SCAN can give a metal moments that are too large, or that the real one lacks, and can choose the wrong order.", "r²SCAN puts the magnetic metals Cr, Fe and Co too low in energy beside many of their compounds, so this crystal's energy above the hull may be too high."], "structure": {"origin_choice": 2, "cell": {"a": 3.132, "c": 7.457}, "sites": [["Cr", "2c", 0.25, 0.25, 0.0814], ["Hf", "2c", 0.25, 0.25, 0.6646], ["N", "2c", 0.25, 0.25, 0.3613]], "relaxed_in": "r²SCAN", "starting_structure": "a calculated one from the Alexandria database"}, "values": {"is_altermagnet": false, "largest_spin_moment_within_a_sphere_μB": 1.87}, "ground_state": {"method": "r²SCAN", "program": "dft", "energy_above_hull_meV_per_atom": 68, "magnetic_order": "antiferromagnetic"}, "notes_on_the_results": {"notes": ["It isn't an altermagnet, since a translation takes one spin's atoms to the other's, which makes the two spins' bands the same at every k-point. None of the orders that were searched is one."]}}